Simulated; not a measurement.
{"material": "amorphous Sb₂₈Te₇₂", "family": "infrared chalcogenide glasses", "design": {"base": "Te", "second": "Sb", "second_percent": 28, "third": null, "third_percent": 0, "fourth": null, "fourth_percent": 0}, "nominal_atomic_percent": {"Sb": 28.0, "Te": 72.0}, "method": "One cell of this glass, which learned potentials quenched from the melt and DFT then relaxed. One cell's values scatter about the glass's. The melts were cooled under a load, which was chosen to bring six trial glasses near their measured densities. So fast a quench leaves more disorder than a real glass has, and the composition may really crystallise or unmix. VASP then calculated the cells in r²SCAN+rVV10 at one k-point, without spin. A cell counts as relaxed if no force is over 0.15 eV/Å. A learned potential proposes how the ions follow a strain or a field, and directions in which it slides are pinned. That can leave one cell's modulus a fifth too high. The moduli are Voigt's averages, an upper bound. Neighbours are counted within 0.4 Å of the sum of their covalent radii but not across four-membered rings, and their means are over the atoms. The mean bond length averages each kind of bond's median. The formation energy is from the elements' crystals and molecules, whose runs had their own cutoff and k-meshes, with no correction. The electrons' responses are plain r²SCAN's. The spectrum is of independent electrons on a finer mesh, with the empty bands raised by HSE06's shift. Tauc's line is fitted where α is 100,000 to 400,000 per cm. The index is at 1550 nm, from that spectrum alone. The index leaves out the defects' absorption, below the Tauc gap or under 0.25 eV in r²SCAN. A nearly gapless cell's index can be a fifth from the others'.", "check_against_measurements": {"summary": "Against measurements on chalcogenide films and glasses, this method's mean error, and its root-mean-square error in a change, were: density 3% low and 4% (32 cases, and 1 with no value); Young's modulus 14% low and 20% (32 cases); index 7% high and 11% (18 cases); dielectric constant κ 4% high and 24% (8 cases, and 2 with no value); Tauc gap 22% low and 29% (27 cases). Over amorphous materials of all sorts, they were 1% high and 2% for 50 bond lengths, and 1% high and 13% for 53 coordination numbers. Between like materials the Tauc gap did no better than predicting no change. There were too few cases to judge dielectric constant κ. No formation energy or thermal conductivity was compared.", "properties": {"density": {"bar": "met", "least_change_taken_as_resolved": "10%"}, "Young's modulus": {"bar": "missed, with an error in a change of 20%, against a bar of 13% and 44% for predicting no change", "least_change_taken_as_resolved": "22%"}, "refractive index": {"bar": "missed, with an error in a change of 11%, against a bar of 3.5% and 22% for predicting no change", "least_change_taken_as_resolved": "13%"}, "mean bond length": {"bar": "missed, with an error in a change of 2.7% among films, against a bar of 2% and 22% for predicting no change", "least_change_taken_as_resolved": "4%"}, "mean coordination number": {"bar": "missed, with an error in a change of 13% (15% among films), against a bar of 10% and 69% for predicting no change", "least_change_taken_as_resolved": "17%"}}, "failed": {"Tauc gap, between like materials": "an error in a change of 29%, against a bar of 9% and 24% for predicting no change"}}, "atoms_in_the_cell": {"Sb": 28, "Te": 72}, "density_g_per_cm3": 5.922, "youngs_modulus_gpa": 20.156, "mean_coordination": 2.52, "mean_bond_length_angstrom": 2.898, "formation_energy_ev_per_atom": 0.028, "refractive_index": 4.956, "bulk_modulus_gpa": 18.178, "shear_modulus_gpa": 7.663, "hse06_gap_between_levels_at_gamma_ev": 0.342, "failures": ["It gave no response to a field. Its gap in r²SCAN is under 0.25 eV, which is too narrow for a finite field."], "structure_from_the_learned_potential": {"cubic_cell_side_angstrom": 15.051, "positions_angstrom": {"Sb": [[11.856, 2.978, 0.131], [11.058, 13.569, 14.559], [11.95, 0.504, 3.543], [11.961, 13.608, 7.251], [7.718, 6.309, 12.861], [4.757, 1.152, 2.659], [1.554, 6.359, 1.092], [4.244, 13.1, 5.521], [12.566, 11.317, 3.726], [9.273, 1.633, 9.677], [5.492, 7.667, 1.061], [14.953, 1.321, 12.445], [0.816, 1.954, 1.698], [1.122, 6.299, 5.127], [3.271, 14.168, 14.003], [8.01, 7.581, 8.801], [1.803, 9.871, 13.368], [4.989, 5.147, 3.832], [9.79, 9.717, 14.431], [11.46, 5.799, 9.31], [12.554, 9.449, 7.542], [4.806, 10.198, 9.497], [1.399, 3.538, 8.057], [8.747, 2.885, 13.121], [5.133, 5.023, 9.213], [1.712, 5.528, 11.642], [13.133, 11.329, 11.313], [8.232, 4.377, 1.701]], "Te": [[10.61, 7.717, 11.29], [14.827, 8.105, 11.791], [13.48, 0.654, 0.652], [14.151, 6.927, 8.798], [2.022, 14.417, 2.081], [7.422, 6.869, 3.003], [3.254, 7.457, 13.751], [6.894, 13.783, 7.45], [9.863, 5.849, 14.826], [3.121, 7.607, 3.201], [1.616, 10.295, 6.789], [14.221, 9.129, 5.22], [5.876, 4.83, 14.431], [1.795, 11.904, 4.544], [13.979, 5.002, 6.751], [7.692, 0.642, 11.838], [6.463, 6.433, 6.684], [13.208, 1.008, 8.517], [6.496, 13.914, 2.493], [11.993, 13.937, 11.479], [14.507, 5.245, 3.079], [4.339, 8.352, 6.616], [0.358, 13.236, 13.096], [13.063, 6.291, 13.024], [14.948, 8.757, 1.204], [5.722, 0.421, 15.021], [7.192, 1.462, 7.763], [14.826, 3.622, 10.54], [10.715, 11.058, 5.903], [10.564, 7.131, 6.999], [8.643, 12.264, 13.94], [11.356, 2.666, 7.034], [6.241, 10.138, 5.505], [14.674, 2.586, 4.521], [6.081, 12.042, 11.295], [13.855, 13.78, 4.723], [14.986, 4.537, 14.117], [3.605, 3.896, 1.644], [9.044, 4.362, 5.641], [11.501, 2.648, 12.375], [8.42, 4.376, 9.906], [9.221, 9.987, 2.126], [14.018, 11.968, 8.558], [9.371, 1.57, 0.584], [4.308, 11.392, 14.07], [2.001, 10.2, 10.555], [4.046, 14.093, 11.201], [11.217, 8.411, 3.24], [2.54, 6.278, 8.83], [9.972, 0.571, 5.718], [1.094, 14.633, 10.569], [10.613, 4.462, 3.382], [2.719, 3.982, 5.387], [5.728, 10.321, 2.357], [7.612, 10.346, 8.118], [9.988, 13.466, 9.542], [10.522, 13.265, 2.495], [8.058, 13.24, 4.887], [6.777, 2.721, 4.064], [3.307, 12.416, 8.11], [12.522, 11.157, 14.576], [4.05, 3.533, 11.494], [2.193, 2.004, 13.972], [3.778, 2.149, 9.022], [3.114, 11.058, 1.586], [0.061, 12.58, 1.011], [3.5, 0.763, 5.727], [6.992, 8.869, 13.87], [12.459, 7.544, 0.729], [0.583, 0.832, 6.888], [5.698, 7.471, 10.712], [10.585, 10.333, 10.258]]}}, "structure_relaxed_by_dft": {"cubic_cell_side_angstrom": 15.229, "positions_angstrom": {"Sb": [[12.026, 3.076, 0.088], [11.048, 13.78, 14.662], [12.203, 0.832, 3.654], [12.052, 13.817, 7.212], [7.904, 6.511, 12.925], [4.776, 1.195, 3.041], [1.479, 6.343, 1.172], [4.362, 13.138, 5.646], [12.322, 11.874, 3.432], [9.3, 1.56, 9.815], [5.634, 7.879, 1.113], [14.988, 1.067, 12.475], [0.886, 1.834, 1.463], [1.221, 6.386, 5.23], [3.341, 14.291, 14.123], [8.052, 7.648, 8.922], [1.805, 9.912, 13.478], [4.857, 5.181, 3.758], [10.224, 9.819, 14.826], [11.832, 6.028, 9.282], [12.627, 9.632, 7.214], [4.607, 10.575, 9.496], [1.401, 3.72, 8.528], [8.82, 2.823, 13.266], [5.271, 4.915, 9.632], [1.779, 5.671, 12.115], [13.13, 11.491, 11.154], [8.281, 4.325, 1.705]], "Te": [[10.924, 7.855, 11.329], [15.101, 8.001, 11.936], [13.617, 0.679, 0.655], [14.319, 7.206, 8.597], [2.132, 14.481, 1.966], [7.485, 6.887, 3.006], [3.399, 7.576, 13.759], [7.112, 13.888, 7.484], [10.01, 5.758, 15.032], [3.065, 7.667, 3.166], [1.448, 10.149, 6.434], [14.382, 9.34, 4.94], [6.014, 5.028, 14.41], [1.818, 12.168, 4.564], [14.242, 5.013, 6.731], [7.986, 0.412, 12.074], [6.561, 6.392, 6.859], [13.366, 0.907, 8.678], [6.425, 14.222, 2.298], [11.96, 14.046, 11.437], [14.892, 5.246, 3.157], [4.552, 8.311, 6.518], [0.395, 13.39, 13.343], [13.174, 6.417, 13.234], [15.102, 8.828, 1.125], [5.86, 0.185, 14.989], [7.115, 1.362, 8.049], [14.905, 3.636, 10.803], [10.702, 11.362, 5.767], [10.681, 7.188, 6.972], [8.7, 12.205, 14.455], [11.546, 2.808, 7.202], [6.387, 10.133, 5.555], [14.975, 2.512, 4.847], [5.998, 12.308, 11.346], [13.938, 14.015, 4.616], [14.84, 4.466, 14.415], [3.573, 3.927, 1.566], [9.486, 4.47, 5.822], [11.604, 2.649, 12.555], [8.402, 4.239, 10.339], [9.683, 10.133, 2.383], [14.114, 11.96, 8.435], [9.464, 1.626, 0.641], [4.335, 11.483, 14.239], [1.96, 10.39, 10.67], [4.235, 14.445, 11.349], [11.389, 8.199, 3.444], [2.625, 6.318, 9.404], [10.124, 0.726, 5.798], [0.989, 14.548, 10.645], [10.675, 4.405, 3.378], [3.055, 4.315, 5.926], [5.854, 10.472, 2.382], [7.695, 10.346, 8.143], [10.004, 13.571, 9.418], [10.556, 13.923, 2.39], [8.116, 13.666, 4.886], [6.754, 2.86, 4.185], [3.188, 12.693, 8.177], [12.671, 11.467, 14.721], [4.467, 3.662, 12.062], [2.054, 1.903, 13.994], [3.568, 2.22, 9.652], [3.229, 11.171, 1.63], [0.166, 12.698, 1.031], [3.696, 0.647, 5.702], [7.236, 9.03, 14.172], [12.608, 7.586, 0.902], [0.497, 0.979, 7.13], [5.841, 7.559, 10.826], [10.595, 10.47, 10.33]]}}, "run_times": ["melt and quench on a learned NEP in LAMMPS, and an anneal on PET-MAD-S 1.6, 6 runs (100 atoms): 712 to 1,167 s each on 4 vCPUs (AMD EPYC, Intel Xeon).", "r²SCAN+rVV10 relaxation in VASP, 5 runs (100 atoms): 915 to 1,919 s each on 16 vCPUs (AMD EPYC, Intel Xeon).", "a step, with no result, 4 runs: 65 to 95 s each on 16 vCPUs (Intel Xeon).", "r²SCAN+rVV10 elastic constants in VASP, 5 runs (100 atoms): 1,062 to 1,438 s each on 16 vCPUs (AMD EPYC, Intel Xeon).", "HSE06 levels in VASP, 4 runs (100 atoms): 155 to 269 s each on 16 vCPUs (AMD EPYC, Intel Xeon).", "r²SCAN optical spectrum in VASP, 4 runs (100 atoms): 455 to 695 s each on 16 vCPUs (AMD EPYC, Intel Xeon)."]}